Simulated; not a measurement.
{"formula": "Si2Te3S", "space_group": "Cm", "property": "surface energy and band edges", "of": {"face": "(1 0 -1)", "terminations": ["Te, with S at 0.37 Å beneath it as cut", "Te, with Te at 0.10 Å and 2 Si at 1.51 Å beneath it as cut"]}, "method": {"name": "r²SCAN+rVV10 on a slab", "program": "dft"}, "notes": ["The cut breaks no bond between nearest neighbours.", "The slab's two sides differ, so its energy and stress are their means, and any pair of numbers is in the order of the terminations.", "The slab is bare and stoichiometric. A learned potential (PET-OMat) chose its cut.", "The values leave out spin–orbit coupling.", "The remaining notes are on the crystal's structure and ground state.", "Without spin–orbit coupling, a narrow gap in r²SCAN+rVV10 of a compound of Sb, Te, Hg or Tl can be too wide as well as too narrow."], "caution": "Some of these results are doubtful; see the notes after them.", "structure": {"cell": {"a": 11.691, "b": 6.172, "c": 6.511, "beta": 122.79}, "sites": [["Si", "4b", 0, 0.2403, 0], ["Te", "2a", 0.1334, 0, 0.366], ["Te", "2a", 0.3617, 0, 0.0793], ["Te", "2a", 0.6264, 0, 0.8926], ["S", "2a", 0.894, 0, 0.717]], "relaxed_in": "r²SCAN+rVV10", "starting_structure": "a calculated one from the Open Quantum Materials Database", "slab": {"atoms": 42, "thickness_A": 22.8, "surface_cell": {"a": 6.17, "b": 9.83, "gamma": 90.0}}}, "values": {"mean_surface_energy_J_per_m2": null, "ionisation_energy_eV": null, "electron_affinity_eV": null}, "ground_state": {"method": "r²SCAN+rVV10", "program": "dft", "energy_above_hull_meV_per_atom": 52, "magnetic_order": "none"}, "notes_on_the_results": {"notes": ["As cut, the slab has an electric field inside, from a polar cut or from charge that passes between its sides, and it wasn't relaxed. Another termination of this face needn't have one. Such a field tilts a slab's levels, and makes its energy depend on its thickness. So its figures are unreliable, and none is given as a value."], "on_the_method": {"known_error": "None applies, since it gives no value."}}, "run_times": {"this_property": ["The learned potential PET-OMat, first guess at the structure, which DFT may not use (6 atoms): 10 s on 4 vCPUs (AMD EPYC).", "The learned potential PET-OMat, screening and relaxations of candidate slabs, 5 runs (at most 128 atoms): from 44 s (1 face) to 2.9 min (14 faces) on 16 vCPUs (AMD EPYC), summing to 7.7 min.", "r²SCAN+rVV10 single point, 7 runs (cell with vacuum): from 13 s (18 atoms, 25 k-points) to 37 s (42 atoms, 15 k-points) on 16 vCPUs (AMD EPYC), summing to 2.9 min.", "r²SCAN+rVV10 single point, 6 runs: from 18 s (18 atoms, 9 k-points, cell with vacuum) to 24 s (6 atoms, 175 k-points) on 4 vCPUs (AMD EPYC), summing to 2.1 min.", "r²SCAN+rVV10 relaxation in a fixed cell, 2 runs (16 k-points, cell with vacuum, 5 steps): 18 s (18 atoms) and 23 s (24 atoms) on 16 vCPUs (AMD EPYC).", "r²SCAN+rVV10 single point with band energies (24 atoms, 25 k-points, bands at 13 k-points, cell with vacuum): 30 s on 16 vCPUs (AMD EPYC).", "r²SCAN+rVV10 single point with band energies, 2 runs (6 atoms, bands at 1 k-point): 11 s (75 k-points) and 13 s (5×5×5 k-mesh) on 4 vCPUs (AMD EPYC).", "HSE06 single point with band energies (6 atoms, 75 k-points, bands at 3 k-points): 17 s on 16 vCPUs (AMD EPYC).", "HSE06 single point (18 atoms, 9 k-points, cell with vacuum): 29 s on 16 vCPUs (AMD EPYC).", "Together these used 3.5 vCPU-hours.", "These runs were for 5 cuts of its faces together."]}}